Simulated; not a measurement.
{"formula": "NiAl2O4", "space_group": "Cm", "property": "band gap", "method": {"name": "HSE06, without phonons or spin–orbit coupling", "program": "dft", "known_error": "In our tests on 44 magnetic insulators of 3d metals, HSE06 missed the measured gap, mostly an edge of absorption, by 0.7 eV on average, and was usually too wide."}, "notes": ["Whether the gap is direct is judged in the zone of the magnetic cell, which is twice as large as the crystal's primitive cell and folds its bands.", "Excitations within a partly filled d shell can absorb light far below this gap.", "The remaining notes are on the crystal's structure and ground state.", "r²SCAN+U can choose the wrong magnetic order, or give one to a crystal that really has none."], "caution": "The crystal's structure or ground state is in some doubt; see the notes after the results.", "values": {"band_gap_eV": 4.23, "gap_type": "direct", "least_direct_gap_eV": 4.23, "sizes_of_the_largest_moments_within_atomic_spheres_μB": {"Ni": 1.69}}, "measured": ["Measured on NiAl2O4 (spinel, Fd-3m): optical gap 3.34 eV (ceramic, 298 K, UV-Vis absorption).", "Measured on NiAl2O4 (spinel, Fd-3m): optical gap 3.34 eV (ceramic, 298 K, direct-transition plot, UV-Vis absorption)."], "structure": {"cell": {"a": 9.885, "b": 5.718, "c": 13.869, "beta": 90.09}, "sites": [["Ni", "2a", 0, 0, 0], ["Ni", "2a", -0.0063, 0, 0.6252], ["Ni", "2a", 0.1637, 0, 0.1669], ["Ni", "2a", 0.3277, 0, 0.3339], ["Ni", "2a", 0.494, 0, 0.4994], ["Ni", "2a", 0.835, 0, 0.834], ["Al", "2a", 0.3252, 0, 0.7068], ["Al", "2a", 0.3396, 0, 0.9584], ["Al", "2a", 0.6608, 0, 0.0443], ["Al", "2a", 0.6616, 0, 0.6629], ["Al", "2a", 0.6668, 0, 0.2879], ["Al", "2a", 0.9885, 0, 0.3786], ["Al", "4b", 0.084, 0.2479, 0.8348], ["Al", "4b", 0.2417, 0.2515, 0.4991], ["Al", "4b", 0.414, 0.2499, 0.1673], ["O", "2a", 0.0133, 0, 0.7661], ["O", "2a", 0.1609, 0, 0.4247], ["O", "2a", 0.1694, 0, 0.9112], ["O", "2a", 0.3187, 0, 0.5778], ["O", "2a", 0.3397, 0, 0.0884], ["O", "2a", 0.4933, 0, 0.2432], ["O", "2a", 0.5064, 0, 0.7505], ["O", "2a", 0.6583, 0, 0.9119], ["O", "2a", 0.667, 0, 0.4169], ["O", "2a", 0.807, 0, 0.5763], ["O", "2a", 0.8342, 0, 0.089], ["O", "2a", 0.9882, 0, 0.2464], ["O", "4b", 0.0708, 0.2528, 0.0884], ["O", "4b", 0.0947, 0.2697, 0.5822], ["O", "4b", 0.2374, 0.2609, 0.7486], ["O", "4b", 0.257, 0.2524, 0.244], ["O", "4b", 0.399, 0.2532, 0.4224], ["O", "4b", 0.4274, 0.2451, 0.912]], "relaxed_in": "r²SCAN+U (U = 2.4 eV on Ni)", "starting_structure": "a calculated one from the Materials Project"}, "ground_state": {"method": "r²SCAN+U", "program": "dft", "energy_above_hull_meV_per_atom": 28, "band_gap_eV": 3.07, "magnetic_order": "antiferromagnetic"}, "notes_on_the_results": {"notes": ["The remaining notes are on the crystal's structure and ground state.", "The crystal lies 28 meV per atom above another structure of this formula, one from OQMD in space group P4_122."]}, "run_times": {"this_property": ["HSE06 single point with band energies (84 atoms, 6 k-points, bands at 4 k-points, spin-polarised): 3.7 min on 32 vCPUs (AMD EPYC)."]}}